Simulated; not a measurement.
{"formula": "Rb2CeNpN4", "space_group": "P2/m", "property": "electric field gradients and quadrupole couplings", "method": {"name": "r²SCAN", "program": "dft", "known_error": "In our tests on 74 crystals, none a known magnet or with a U, 83 quadrupole couplings lay typically 10% from the measured ones, but small ones can be far off, and in four salts with nearly degenerate d orbitals Fe's Mössbauer splittings were mostly 1.6 to 3 times too large."}, "notes": ["The gradients are for atoms at rest. Vzz is the tensor's principal value of largest size. A coupling is the size of eQVzz/h, for the isotope's tabulated quadrupole moment Q (Stone, IAEA, INDC(NDS)-0833, 2021). A site's number counts its element's sites in the structure's order.", "Spin–orbit coupling is left out, which can move the gradients at and beside Ce and Np. In our tests it moved some heavy elements' by next to nothing, and Bi's in Bi₂Se₃ by over half.", "The gradients are those of the magnetic state, whose order, uneven filling of the orbitals or slight distortion can give a site a gradient or an asymmetry that the structure's symmetry forbids. Where it makes a site's atoms differ, the largest is given. An NQR line leaves out the hyperfine field of that order, which would split it.", "The remaining notes are on the crystal's structure and ground state.", "A partly filled 5f shell has several states in r²SCAN, and a calculation can end in one that is up to 0.1 eV per atom above the lowest, with another gap and another ranking of the magnetic orders.", "The ground state's moments on neptunium are the spins alone, without the orbital moments that spin–orbit coupling brings. The real moments on neptunium, and their order, may be quite different, or they may vanish.", "r²SCAN puts the filled 5f levels of neptunium too high and the empty ones too low, so the real gap may be much wider than r²SCAN's.", "With spin–orbit coupling a gap in r²SCAN is usually too narrow, so it needn't be nearer the real one than the gap without.", "r²SCAN can choose the wrong magnetic order, or give one to a crystal that really has none."], "values": {"sites": {"Rb1": {"Vzz_1e21_V_per_m2": -12.3, "asymmetry": 0.02, "isotope": "87Rb", "quadrupole_coupling_size_MHz": 39.6, "highest_NQR_line_MHz": 19.8}, "Rb2": {"Vzz_1e21_V_per_m2": -15.9, "asymmetry": 0.21, "isotope": "87Rb", "quadrupole_coupling_size_MHz": 51.5, "highest_NQR_line_MHz": 25.9}, "Ce": {"Vzz_1e21_V_per_m2": null}, "Np": {"Vzz_1e21_V_per_m2": null}, "N1": {"Vzz_1e21_V_per_m2": 1.27, "asymmetry": 0.71, "Vzz_axis": "at 50° to its shortest bond (to Np)", "isotope": "14N", "quadrupole_coupling_size_MHz": 0.629, "highest_NQR_line_MHz": 0.584}, "N2": {"Vzz_1e21_V_per_m2": -1.37, "asymmetry": 0.69, "Vzz_axis": "towards a neighbouring Ce", "isotope": "14N", "quadrupole_coupling_size_MHz": 0.679, "highest_NQR_line_MHz": 0.625}}}, "structure": {"cell": {"a": 6.093, "b": 3.61, "c": 6.943, "beta": 106.47}, "sites": [["Rb", "1a", 0, 0, 0], ["Rb", "1e", 0.5, 0.5, 0], ["Ce", "1f", 0, 0.5, 0.5], ["Np", "1g", 0.5, 0, 0.5], ["N", "2m", 0.2538, 0, 0.6521], ["N", "2n", 0.2936, 0.5, 0.3446]], "relaxed_in": "r²SCAN", "starting_structure": "a calculated one from the Alexandria database"}, "ground_state": {"method": "r²SCAN", "program": "dft", "energy_above_hull_meV_per_atom": 0, "magnetic_order": "antiferromagnetic"}, "notes_on_the_results": {"notes": ["In 10²¹ V/m², Vzz comes out as +35.5 (asymmetry 0.64) at Ce and +70.3 (asymmetry 0.54) at Np. That isn't given as a value, since the f shell may be partly filled, and this calculation can't be relied on for which of its orbitals are filled.", "By Löwdin's projections, N1's p orbital along the axis of Vzz holds 1.36 electrons, and the two across it 1.34 each on average; N2's p orbital along the axis of Vzz holds 1.36 electrons, and the two across it 1.34 each on average. These counts move charge from anions to cations, so they compare only between sites with like neighbours, and to about 0.03 electron. In our tests an imbalance of under 0.2 electron followed the gradient poorly."]}, "run_times": {"this_property": ["r²SCAN single point with electric field gradients (16 atoms, 120 k-points, spin-polarised): 50 s on 16 vCPUs (Intel Xeon).", "r²SCAN single point (16 atoms, 120 k-points, spin-polarised): 49 s on 16 vCPUs (Intel Xeon).", "Together these used 26 vCPU-minutes."]}}